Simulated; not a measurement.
{"formula": "TiRuGe", "space_group": "Ima2", "property": "Mössbauer parameters", "of": {"nucleus": "99Ru"}, "method": {"name": "r²SCAN", "program": "dft", "known_error": "In our tests its isomer shifts missed 11 measured ones by 0.06 mm/s on average, of a range of 1.9."}, "notes": ["The parameters are for atoms at rest. Velocities are for the γ ray of 89.4 keV. The coupling is eQVzz, for the excited level's tabulated quadrupole moment Q of +231 mb (Stone, IAEA, INDC(NDS)-0833, 2021). A site's number counts its element's sites in the structure's order.", "The isomer shift is against Ru metal, from the density at the nucleus by a straight line that is fitted to the measured shifts of 11 sites. Four of those are complex ions, which we calculated in salts of our own choice. We haven't compared this nucleus's calculated couplings with measured ones."], "caution": "The crystal's structure or ground state is in some doubt; see the notes after the results.", "structure": {"cell": {"a": 7.189, "b": 11.316, "c": 6.558}, "sites": [["Ti", "4b", 0.25, 0.0015, 0], ["Ti", "4b", 0.25, 0.2275, 0.3481], ["Ti", "4b", 0.25, 0.6942, 0.8838], ["Ru", "4a", 0, 0, 0.3311], ["Ru", "8c", 0.04, 0.6259, 0.208], ["Ge", "4b", 0.25, 0.0363, 0.5901], ["Ge", "8c", 0.0059, 0.6673, 0.5802]], "relaxed_in": "r²SCAN", "starting_structure": "a calculated one from the Materials Project"}, "values": {"sites": {"Ru1": {"isomer_shift_mm_per_s": -0.34, "quadrupole_coupling_mm_per_s": 0.38, "Vzz_1e21_V_per_m2": 4.91, "asymmetry": 0.11, "Vzz_axis": "at 43° to its shortest bond (to Ge)"}, "Ru2": {"isomer_shift_mm_per_s": -0.3, "quadrupole_coupling_mm_per_s": 0.23, "Vzz_1e21_V_per_m2": 2.93, "asymmetry": 0.47, "Vzz_axis": "at 74° to its shortest bond (to Ge)"}}, "mean_isomer_shift_mm_per_s": -0.31}, "ground_state": {"method": "r²SCAN", "program": "dft", "energy_above_hull_meV_per_atom": 7, "magnetic_order": "none"}, "notes_on_the_results": {"notes": ["By Löwdin's projections, Ru1's d orbitals hold 7.46 electrons, and dxy + dx²−y² − (dxz + dyz)/2 − dz² is −0.13, with z along the axis of Vzz; Ru2's d orbitals hold 7.43 electrons, and dxy + dx²−y² − (dxz + dyz)/2 − dz² is +0.02, with z along the axis of Vzz. These counts move charge from anions to cations, so they compare only between sites with like neighbours, and to about 0.03 electron. A positive imbalance makes Vzz more positive, but uneven p orbitals, which aren't counted, often outweigh it.", "The remaining notes are on the crystal's structure and ground state.", "Learned potentials relaxed some other structures of this formula and put them higher, and DFT didn't calculate them, so one may still be lower."]}, "run_times": {"this_property": ["r²SCAN single point with electric field gradients, 2 runs (18 atoms): 18 s (384 k-points) and 51 s (720 k-points) on 16 vCPUs (AMD EPYC).", "r²SCAN single point (18 atoms, 384 k-points): 39 s on 16 vCPUs (AMD EPYC).", "Together these used 29 vCPU-minutes."]}}